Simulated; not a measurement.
{"formula": "ScNi6Si4", "space_group": "P-6m2", "property": "electric field gradients and quadrupole couplings", "method": {"name": "r²SCAN", "program": "our DFT code", "known_error": "In our tests on 74 crystals, 83 quadrupole couplings of various elements lay typically 10% from the measured ones, and within 25% four times in five, though small ones can be far off."}, "notes": ["The gradients are for atoms at rest. Vzz is the tensor's principal value of largest size. A coupling is the size of eQVzz/h, for the isotope's tabulated quadrupole moment Q (Stone, IAEA, INDC(NDS)-0833, 2021). A site's number counts its element's sites in the structure's order."], "caution": "Some of these results are doubtful; see the notes after them.", "values": {"sites": {"Sc": {"Vzz_1e21_V_per_m2": -2.26, "asymmetry": 0.0, "Vzz_axis": "along c", "isotope": "45Sc", "quadrupole_coupling_size_MHz": 12.0, "highest_NQR_line_MHz": 2.58}, "Ni1": {"Vzz_1e21_V_per_m2": -1.87, "asymmetry": 0.41, "isotope": "61Ni", "quadrupole_coupling_size_MHz": 7.31, "highest_NQR_line_MHz": 3.76}, "Ni2": {"Vzz_1e21_V_per_m2": -3.27, "asymmetry": 0.6, "isotope": "61Ni", "quadrupole_coupling_size_MHz": 12.8, "highest_NQR_line_MHz": 6.78}, "Si1": {"Vzz_1e21_V_per_m2": -1.45, "asymmetry": 0.0}, "Si2": {"Vzz_1e21_V_per_m2": 3.23, "asymmetry": 0.47}}}, "structure": {"cell": {"a": 6.535, "c": 3.578}, "sites": [["Sc", "1a", 0, 0, 0], ["Ni", "3j", 0.5348, 0.4652, 0], ["Ni", "3k", 0.2025, 0.7975, 0.5], ["Si", "1c", "1/3", "2/3", 0], ["Si", "3k", 0.8078, 0.1922, 0.5]], "relaxed_in": "r²SCAN", "starting_structure": "a calculated one from the Alexandria database"}, "ground_state": {"method": "r²SCAN", "program": "our DFT code", "energy_above_hull_meV_per_atom": 0, "magnetic_order": "none"}, "notes_on_the_results": {"notes": ["The gradient at Ni1 and Ni2 is less sure than the known error says. In our repeats of gradients over 0.3 × 10²¹ V/m² that passed our other checks, our DFT code's and VASP's sizes differed by over a quarter at 17 of 48 sites of Ni and 12 of 44 of Ir, against 4% of all others.", "At Ni1, Ni2, Si1 and Si2, a coarser mesh of k-points may change the gradient by up to a quarter, or by 0.04 × 10²¹ V/m² where it is small."]}, "run_times": {"this_property": ["Our DFT code, r²SCAN single point with electric field gradients, 2 runs (11 atoms): 34 s (896 k-points) and 54 s (1,800 k-points) on 4 vCPUs (AMD EPYC)."]}}